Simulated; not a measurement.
{"formula": "La4Ag2ZnAl", "space_group": "R-3m", "property": "optical response and colour of a metal", "method": {"name": "r²SCAN", "program": "dft", "known_error": "In our tests on 21 metals, its reflectance near 633 nm missed the measured one by 4 percentage points in the median, but by 19 to 28 in copper, TiN and AuAl₂, and in an earlier test by 38 in VN."}, "notes": ["The spectrum is that of independent particles, without local fields or spin–orbit coupling. The free electrons' damping isn't calculated, but taken as 0.1 eV. The transitions between bands are smeared by 0.1 eV, and their lifetimes, which would smooth peaks and dips, are left out.", "A reflectance is a flat surface's at normal incidence, and the colour is that of its mirror reflection in daylight. They and ε are means over polarisations. The film is free-standing and has that mean ε, and the sunlight is AM1.5G. The sphere is far smaller than the wavelength, and a value for a range is a mean over photon energy. The dip is the lowest clear local minimum from 390 to 750 nm, and its place is only rough.", "r²SCAN puts the filled d bands of Ag too high, so any transitions from them begin too low, in a true metal by some tenths of an eV. These are the figures of the magnetic order that is given, and can change much with that order. The plasma energy and colour can be far off if the moments are false. r²SCAN misplaces the f levels of La, so the transitions from or to them are unreliable.", "The lowest plasmon is taken as the first energy at which ε₁ rises through zero with an ε₂ under 2, or under 5 if that zero is sharp. The strongest peak of energy loss can lie far higher."], "caution": "The crystal's structure or ground state is in some doubt; see the notes after the results.", "structure": {"cell": {"a": 5.39, "c": 26.377}, "sites": [["La", "6c", 0, 0, 0.1226], ["La", "6c", 0, 0, 0.3728], ["Ag", "6c", 0, 0, 0.247], ["Zn", "3a", 0, 0, 0], ["Al", "3b", 0, 0, 0.5]], "relaxed_in": "r²SCAN", "starting_structure": "a calculated one from the Alexandria database"}, "values": {"unscreened_plasma_energy_of_free_electrons_eV": 3.17, "polarisation_of_plasmon_and_onset": "none, as they are those of the mean ε", "lowest_plasmon_eV": 4.84, "interband_onset_eV": null, "width_of_clear_window_above_plasmon_eV": 0.0, "reflectance_percent": {"450 nm": 55, "550 nm": 55, "633 nm": 55, "650 nm": 55}, "permittivity_at_633_nm": {"ε1": -3.1, "ε2": 17}, "dip_in_reflectance": {"wavelength_nm": 560, "reflectance_percent": 55}, "interband_ε2": {"0.5 eV": 77, "0.75 eV": 36, "1 eV": 28, "1.25 eV": 27, "1.5 eV": 24, "2 eV": 17, "3 eV": 8.5, "5 eV": 6.7}, "plasmonic_quality_−ε1/ε2_at_633_nm": 0.18, "colour_CIELAB": {"L*": 80, "a*": -3, "b*": 1, "C*": 3}, "sunlight_absorbed_by_an_opaque_piece_percent": 40, "daylight_through_a_10_nm_film_percent": 26, "width_of_hyperbolic_range_eV": 0.0, "absorption_of_a_small_sphere_in_water_um2_per_um3": {"400 to 700 nm": 22, "700 to 1350 nm": 6.0}, "mean_interband_ε2_from_800_to_2500_nm": 34}, "ground_state": {"method": "r²SCAN", "program": "dft", "energy_above_hull_meV_per_atom": 39, "magnetic_order": "ferromagnetic", "kind_of_order_is_decided_in_this_method": false}, "notes_on_the_results": {"notes": ["With the transitions between bands, the lowest plasmon lies at 4.84 eV, where the mean ε₁ rises through zero and ε₂, with the free electrons' part, is 4.4. With such a loss a zero counts only if its width is under a fifth of its energy, and this one's width is 0.65 eV. By axis, the lowest plasmons are: 4.83 eV across c and 4.86 eV along c.", "Up to 8 eV, the mean ε₂ of the transitions between bands has a local peak of 7.6 at 5.1 eV. It is already over 1 at 0.3 eV, the lowest energy that is looked at, so no onset is given. It is over 1 at the plasmon, so no clear window, in which it would stay under 1, opens there.", "At 633 nm, depending on the polarisation, it reflects 54% across c and 57% along c, a contrast of 2 points by the unrounded values.", "Between 0.5 and 5 eV, a small sphere of it in water absorbs with its most prominent peak at 4.75 eV, where its cross-section for each volume is 83 μm² per μm³ and ε is −1.1 + 4.9i. The sphere's plasmon needs ε₁ near −3.5 and a small ε₂.", "The remaining notes are on the crystal's structure and ground state.", "The magnetic order is undecided, since the lowest states are too close to rank with confidence. DFT often gives a metal weak moments that the real one lacks, so this one's may not be real."]}, "run_times": {"this_property": ["r²SCAN single point with independent-particle optics (8 atoms, 500 k-points, 161 bands, k·p interpolation between the k-points, spin-polarised): 61 s on 16 vCPUs (AMD EPYC)."]}}